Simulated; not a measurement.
{"formula": "Sn2P2S6", "space_group": "C2/m", "property": "Bader charges", "method": {"name": "r²SCAN+rVV10, with Bader's analysis of the density", "program": "our DFT code", "known_error": "In our tests on over 100 crystals, our DFT code's and VASP's mean charges of an element differed by 0.01 e in the median, and by about 0.3 e at most, in perchlorates, where our DFT code's match a calculation with all the electrons."}, "notes": ["Sites are numbered by element in the order of the structure's list, and are given only where an element's atoms differ by 0.05 e or more.", "A Bader charge is not an oxidation state: in a salt it's usually smaller, and in an alloy it also counts how the atoms share the space.", "Our own script averages the atoms' charges, and gives any maximum of the density on a bond between two like atoms of a non-metal or metalloid to those atoms.", "The values leave out spin–orbit coupling.", "The remaining notes are on the crystal's structure and ground state.", "The gap in r²SCAN+rVV10 is typically 20 to 30% too narrow, by our tests."], "caution": "The crystal's structure or ground state is in some doubt; see the notes after the results.", "structure": {"cell": {"a": 6.133, "b": 12.763, "c": 6.839, "beta": 107.93}, "sites": [["Sn", "4g", 0, 0.158, 0], ["P", "4i", 0.4454, 0, 0.828], ["S", "4i", 0.2468, 0, 0.2398], ["S", "8j", 0.225, 0.3663, 0.2707]], "relaxed_in": "r²SCAN+rVV10", "starting_structure": "a calculated one from the Alexandria database"}, "values": {"mean_charges_e": {"Sn": 1.09, "P": 1.38, "S": -0.82}, "charges_of_unlike_sites_e": {"S1": -0.78, "S2": -0.85}, "mean_basin_volumes_Å3": {"Sn": 24.4, "P": 10.8, "S": 30.6}}, "ground_state": {"method": "r²SCAN+rVV10", "program": "our DFT code", "energy_above_hull_meV_per_atom": 76, "magnetic_order": "none"}, "notes_on_the_results": {"notes": ["The remaining notes are on the crystal's structure and ground state.", "The crystal lies 76 meV per atom above another structure of this formula, a measured one (COD 7222638) in space group Pc."]}, "run_times": {"this_property": ["Our DFT code, r²SCAN+rVV10 single point with Bader charges (10 atoms, 180 k-points): 12 s on 16 vCPUs (AMD EPYC)."]}}